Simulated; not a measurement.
{"formula": "Ag5(AsO4)F2", "space_group": "Amm2", "property": "Seebeck coefficient against doping and temperature", "of": {"carriers": "holes"}, "method": {"name": "Boltzmann equation at a constant relaxation time, on HSE06's bands with spin–orbit coupling, as our own script fitted them to its levels and r²SCAN's", "program": "The DFT code and BoltzTraP2 26.3.1", "known_error": "In our tests on five undoped semimetals at 300 K, it had the wrong sign in two, and missed the measured coefficients by 8 to 79 μV/K, while it gave another, Fe₂VAl, a false gap of about 1 eV. In later tests with the DFT code on ScAs and WSi₂, whose bands overlap by over 1 eV, it had the right signs, and missed their small coefficients by up to 7 μV/K. In our tests on 16 doped crystals with gaps under 1 eV in r²SCAN, it missed 66 measured coefficients by 20 μV/K in the median, and nine in ten by under 70."}, "notes": ["BoltzTraP2 interpolated the bands from 192 k-points that symmetry leaves distinct, and misses further points near the edges by about 1 meV.", "Each mass is that of one parabolic band with as many holes and the same conductivity or Seebeck coefficient. Those are of the holes alone, and count the undoped crystal's own among them.", "The values without an axis are for grains of all orientations side by side.", "While one sign of carrier conducts, the coefficient depends on how the relaxation time changes with energy, and not on its length. The second set of values has scattering in proportion to the density of states, which in doped crystals missed measurements by more, nearly always falling short, and sometimes had the wrong sign.", "The highest power factor is sought among the dopings of 10¹⁷ to 10²¹ per cm³ that give the coefficient the carriers' own sign, and leave the Fermi level within 0.5 eV of the gap.", "Doping only moves the Fermi level in the static crystal's bands, which is crude at 10²¹ per cm³. Phonon drag and polarons are left out, and whether the crystal can be so doped or so heated isn't calculated.", "The remaining notes are on the crystal's structure and ground state.", "r²SCAN puts Cu's and Ag's filled d levels too high, so such a compound's gap is typically 0.8 to 1.5 eV too narrow, and can close."], "caution": "Some of these results are doubtful; see the notes after them.", "values": {"net_doping_per_cm3": [1e+18, 1e+19, 1e+20, 1e+21], "seebeck_coefficient_microvolt_per_K": {"300 K": [675, 477, 279, 92], "600 K": [736, 538, 340, 144], "900 K": [671, 567, 369, 169]}, "seebeck_coefficient_with_scattering_by_density_of_states_microvolt_per_K": {"300 K": [663, 465, 268, 86], "600 K": [728, 531, 333, 140], "900 K": [-202, 536, 361, 161]}, "seebeck_coefficient_by_axis_microvolt_per_K": {"a": {"300 K": [675, 477, 279, 91], "600 K": [734, 536, 338, 141], "900 K": [704, 563, 365, 165]}, "b": {"300 K": [700, 502, 304, 120], "600 K": [774, 576, 377, 180], "900 K": [477, 602, 408, 206]}, "c": {"300 K": [671, 472, 274, 88], "600 K": [732, 534, 335, 141], "900 K": [644, 565, 368, 170]}}, "conductivity_over_relaxation_time_1e18_per_ohm_m_s": {"300 K": [0.015, 0.15, 1.5, 15], "600 K": [0.015, 0.15, 1.5, 14], "900 K": [0.015, 0.14, 1.4, 13]}, "conductivity_over_relaxation_time_by_axis_1e18_per_ohm_m_s": {"a": {"300 K": [0.032, 0.32, 3.2, 31], "600 K": [0.031, 0.31, 3.0, 29], "900 K": [0.03, 0.28, 2.8, 27]}, "b": {"300 K": [0.0021, 0.021, 0.21, 2.5], "600 K": [0.0026, 0.026, 0.26, 3.0], "900 K": [0.0036, 0.029, 0.29, 3.1]}, "c": {"300 K": [0.012, 0.12, 1.2, 11], "600 K": [0.011, 0.11, 1.1, 10], "900 K": [0.011, 0.1, 1.0, 9.7]}}, "undoped_seebeck_coefficient_microvolt_per_K": {"600 K": -637, "900 K": -432}, "undoped_seebeck_coefficient_with_scattering_by_density_of_states_microvolt_per_K": {"600 K": -947, "900 K": -636}, "undoped_seebeck_coefficient_by_axis_microvolt_per_K": {"a": {"600 K": -437, "900 K": -294}, "b": {"600 K": -921, "900 K": -620}, "c": {"600 K": -706, "900 K": -485}}, "undoped_conductivity_over_relaxation_time_1e18_per_ohm_m_s": {"600 K": 0.00014, "900 K": 0.0094}, "undoped_conductivity_over_relaxation_time_by_axis_1e18_per_ohm_m_s": {"a": {"600 K": 0.00019, "900 K": 0.013}, "b": {"600 K": 9.9e-05, "900 K": 0.0068}, "c": {"600 K": 0.00013, "900 K": 0.0086}}, "undoped_carriers_of_each_sign_per_cm3": {"600 K": 1500000000000000.0, "900 K": 1.1e+17}, "fermi_level_below_the_valence_band_top_eV": {"300 K": [-0.15, -0.09, -0.02, 0.08], "600 K": [-0.34, -0.22, -0.09, 0.06], "900 K": [-0.54, -0.36, -0.18, 0.03]}, "conductivity_mass_in_electron_masses": {"300 K": [1.8, 1.8, 1.9, 1.9], "600 K": [1.9, 1.9, 1.9, 2.0], "900 K": [2.0, 2.0, 2.0, 2.1]}, "seebeck_mass_in_electron_masses": {"300 K": [4.1, 4.1, 4.0, 3.3], "600 K": [3.3, 3.3, 3.2, 2.9], "900 K": [2.8, 2.7, 2.7, 2.4]}, "highest_power_factor_over_relaxation_time_1e10_W_per_m_K2_s": {"300 K": 16, "600 K": 30, "900 K": 38}, "doping_at_that_power_factor_per_cm3": {"300 K": 4e+20, "600 K": 7e+20, "900 K": 9e+20}, "seebeck_coefficient_at_that_power_factor_microvolt_per_K": {"300 K": 165, "600 K": 172, "900 K": 183}, "gap_of_these_bands_eV": 1.15}, "structure": {"cell": {"a": 6.999, "b": 8.876, "c": 5.589}, "sites": [["Ag", "2a", 0, 0, 0], ["Ag", "8f", 0.2524, 0.1676, 0.3994], ["As", "2b", 0.5, 0, 0.8868], ["O", "4c", 0.3073, 0, 0.0715], ["O", "4e", 0.5, 0.1576, 0.7152], ["F", "4d", 0, 0.1876, 0.6691]], "relaxed_in": "r²SCAN", "starting_structure": "a calculated one from the Alexandria database"}, "ground_state": {"method": "r²SCAN", "program": "dft", "energy_above_hull_meV_per_atom": 24, "magnetic_order": "none"}, "notes_on_the_results": {"notes": ["The bands are r²SCAN's, corrected by a fit to HSE06's own levels at 40 k-points. Near the edges the fit misses a point that is left out of it by about 5 meV, on average.", "The bands have a gap of 1.15 eV, against a gap of 0.07 eV in r²SCAN with spin–orbit coupling.", "Within 0.3 eV of their top, the valence bands have maxima at the zone-boundary point k = (0.5, 0.5, 0.5) (one valley). Here k is in the reciprocal axes of the conventional cell. Valleys with a barrier of under 15 meV between them count as one.", "The undoped crystal's own electrons and holes change the coefficient by 10 μV/K or more up to 10¹⁸ per cm³ at 900 K, and the second set's often at heavier doping and lower temperature too. Those values hang on the gap, and on giving electrons and holes the same relaxation time.", "The undoped values hang on the gap, and the coefficient above all on the assumption that electrons and holes have the same relaxation time. At 600 K they hold only for a perfect crystal, since a real one's defects can outnumber so few carriers. At 600 K the coefficient can be tens of μV/K off, since the sums count no state over 18 kT from the Fermi level. At 300 K the gap is too wide for the sums to give them."]}, "run_times": {"this_property": ["r²SCAN+SOC single point with band energies, 6 runs (12 atoms, 320 k-points): from 22 s (bands at 10 k-points) to 64 s (bands at 69 k-points) on 16 vCPUs, summing to 4.2 min.", "Gaussian-process model of a hybrid's correction to the bands, 3 runs: 2 s each on 4 vCPUs (Intel Xeon), summing to 6 s.", "HSE06+SOC single point with band energies, 2 runs (12 atoms, 24 k-points, light settings): 96 s (bands at 12 k-points) and 3.0 min (bands at 18 k-points) on 16 vCPUs.", "BoltzTraP2, band interpolation and Boltzmann transport (12 atoms, 14 bands, 192 irreducible k-points): 8 s on 4 vCPUs (AMD EPYC).", "BoltzTraP2, band interpolation and search for valleys (12 atoms, 14 bands, 192 irreducible k-points): 4 s on 4 vCPUs (AMD EPYC).", "Together these used 2.4 vCPU-hours."]}}